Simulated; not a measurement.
{"formula": "Ni2VSn", "space_group": "Fm-3m", "property": "formation and cohesive energy", "units": {"formation energy": "eV per atom", "cohesive energy": "eV per atom"}, "notes": ["The measured volume is a single paper's, mostly at room temperature, and other papers' can differ from it by 1 or 2%.", "These energies are for 0 K, without zero-point motion, and without spin–orbit coupling unless their method names it.", "The starting structure is a measured one from the Crystallography Open Database, with 4 atoms in the primitive cell.", "Each ground state has the lowest of a few collinear magnetic orders, which needn't be the real crystal's.", "A method without structure_from relaxed the crystal itself. Its time sums all of its runs on this crystal, with any search of magnetic orders. A method with structure_from starts from that ground state, whose runs its time leaves out, and so does one with relaxed_again_from, which then relaxes the crystal by its own method. Runs on elements and free atoms, which many crystals share, are mostly left out too. Machines differ, so like runs' times can differ severalfold. K-points are counted before symmetry."], "notes_on_several_methods": [{"methods": ["r²SCAN", "r²SCAN+D3", "r²SCAN+D4", "r²SCAN, corrected for spin–orbit coupling"], "note": "r²SCAN puts grey tin, the reference for Sn, too far below white tin, so a metal's formation energy can be about 0.1 eV too high for each Sn atom."}, {"methods": ["HSE06", "HSE06+D3", "HSEsol", "r²SCAN0", "HSE06, corrected for spin–orbit coupling"], "note": "Elemental Ni's magnetic order and energy are in doubt, since its d orbitals have several states. In our tests in HSE06, a ferromagnet of lower symmetry lay 0.05 eV per atom below the cubic one that was compared."}], "calculated": {"learned potentials": [{"method": "MACE-MPA-0 (a learned potential that was trained on PBE), at its own relaxed structure and not DFT's", "program": "UPET 0.3.1; MACE 0.3.16; ASE 3.30", "qualified_as": {"formation energy": "in space group I4/mmm"}, "values": {"formation energy": -0.112}, "vCPU_hours": 0.67, "longest_run": "The learned potentials MACE-MPA-0, PET-MAD, PET-OMat and PET-OMATPES, relaxation in each (56 atoms): 50 s on 4 vCPUs (AMD EPYC)", "time_is_shared_with": ["PET-OMATPES", "PET-OMat"]}, {"method": "PET-OMat (a learned potential that was trained on PBE), at its own relaxed structure and not DFT's", "program": "UPET 0.3.1; MACE 0.3.16; ASE 3.30", "qualified_as": {"formation energy": "in space group I4/mmm"}, "values": {"formation energy": -0.119}, "vCPU_hours": 0.67, "longest_run": "The learned potentials MACE-MPA-0, PET-MAD, PET-OMat and PET-OMATPES, relaxation in each (56 atoms): 50 s on 4 vCPUs (AMD EPYC)", "time_is_shared_with": ["PET-OMATPES", "MACE-MPA-0"]}, {"method": "PET-OMATPES (a learned potential that was trained on r²SCAN), at its own relaxed structure and not DFT's", "program": "UPET 0.3.1; MACE 0.3.16; ASE 3.30", "values": {"formation energy": -0.122}, "vCPU_hours": 0.67, "longest_run": "The learned potentials MACE-MPA-0, PET-MAD, PET-OMat and PET-OMATPES, relaxation in each (56 atoms): 50 s on 4 vCPUs (AMD EPYC)", "time_is_shared_with": ["PET-OMat", "MACE-MPA-0"]}], "the local density approximation": [{"method": "LDA", "program": "our DFT code", "notes": ["Its PAW files were made for PBE, and in tests two programs' LDA formation energies typically differed by 0.01 eV per atom, and by 0.02 in oxides."], "values": {"formation energy": -0.147}, "volume_above_measured_percent": -6.6, "magnetic_order": "none, undecided", "vCPU_hours": 0.15, "longest_run": "Our DFT code, LDA relaxation (4 atoms, 16×16×16 k-mesh, spin-polarised, 4 steps): 14 s on 4 vCPUs (Intel Xeon)"}], "GGAs": [{"method": "AM05", "program": "VASP 6.6.1", "values": {"formation energy": -0.16}, "volume_above_measured_percent": -3.6, "magnetic_order": "antiferromagnetic"}, {"method": "BLYP", "program": "our DFT code", "values": {"formation energy": 0.011}, "volume_above_measured_percent": 6.4, "magnetic_order": "antiferromagnetic", "vCPU_hours": 0.37, "longest_run": "Our DFT code, BLYP single point with band energies (8 atoms, 2,048 k-points, bands at 229 k-points, spin-polarised): 26 s on 16 vCPUs (Intel Xeon)"}, {"method": "PBE", "program": "VASP 6.6.1", "values": {"formation energy": -0.114}, "volume_above_measured_percent": 1.2, "magnetic_order": "antiferromagnetic"}, {"method": "PBE", "program": "our DFT code", "values": {"formation energy": -0.112}, "volume_above_measured_percent": 1.2, "magnetic_order": "antiferromagnetic", "vCPU_hours": 0.38, "longest_run": "Our DFT code, PBE single point with band energies (8 atoms, 2,048 k-points, bands at 213 k-points, spin-polarised): 26 s on 16 vCPUs (Intel Xeon)"}, {"method": "PBEsol", "program": "our DFT code", "values": {"formation energy": -0.145}, "volume_above_measured_percent": -3.6, "magnetic_order": "antiferromagnetic", "vCPU_hours": 0.24, "longest_run": "Our DFT code, PBEsol single point with band energies (8 atoms, 2,048 k-points, bands at 213 k-points, spin-polarised): 19 s on 16 vCPUs (AMD EPYC)"}, {"method": "PBEsol", "program": "VASP 6.6.1", "values": {"formation energy": -0.146}, "volume_above_measured_percent": -3.2, "magnetic_order": "antiferromagnetic"}, {"method": "revPBE", "program": "our DFT code", "values": {"formation energy": -0.103}, "volume_above_measured_percent": 3.3, "magnetic_order": "antiferromagnetic", "vCPU_hours": 0.24, "longest_run": "Our DFT code, revPBE relaxation (4 atoms, 16×16×16 k-mesh, spin-polarised, 5 steps): 22 s on 4 vCPUs (AMD EPYC)"}, {"method": "RPBE", "program": "our DFT code", "values": {"formation energy": -0.1}, "volume_above_measured_percent": 4.1, "magnetic_order": "antiferromagnetic", "vCPU_hours": 0.18, "longest_run": "Our DFT code, RPBE single point with band energies (8 atoms, 864 k-points, bands at 229 k-points, spin-polarised): 15 s on 16 vCPUs (Intel Xeon)"}], "GGAs with dispersion forces": [{"method": "BEEF-vdW", "program": "VASP 6.6.1", "values": {"formation energy": -0.112}, "volume_above_measured_percent": 2.8, "magnetic_order": "antiferromagnetic"}, {"method": "optB86b-vdW", "program": "VASP 6.6.1", "values": {"formation energy": -0.131}, "volume_above_measured_percent": -1.4, "magnetic_order": "antiferromagnetic"}, {"method": "optB88-vdW", "program": "VASP 6.6.1", "values": {"formation energy": -0.1}, "volume_above_measured_percent": 0.5, "magnetic_order": "antiferromagnetic"}, {"method": "PBE+D3", "program": "our DFT code", "values": {"formation energy": -0.148}, "volume_above_measured_percent": -3.0, "magnetic_order": "antiferromagnetic", "vCPU_hours": 0.27, "longest_run": "Our DFT code, PBE+D3 single point with band energies (8 atoms, 2,048 k-points, bands at 213 k-points, spin-polarised): 27 s on 16 vCPUs (Intel Xeon)"}, {"method": "rev-vdW-DF2", "program": "VASP 6.6.1", "values": {"formation energy": -0.127}, "volume_above_measured_percent": -1.0, "magnetic_order": "antiferromagnetic"}, {"method": "revPBE+D3", "program": "our DFT code", "values": {"formation energy": -0.165}, "volume_above_measured_percent": -4.3, "magnetic_order": "antiferromagnetic", "vCPU_hours": 0.31, "longest_run": "Our DFT code, revPBE+D3 single point (16 atoms, 216 k-points, spin-polarised, light settings): 26 s on 4 vCPUs (AMD EPYC)"}, {"method": "rVV10", "program": "VASP 6.6.1", "values": {"formation energy": -0.067}, "volume_above_measured_percent": 2.3, "magnetic_order": "antiferromagnetic"}, {"method": "vdW-DF-cx", "program": "VASP 6.6.1", "values": {"formation energy": -0.145}, "volume_above_measured_percent": -2.7, "magnetic_order": "antiferromagnetic"}, {"method": "vdW-DF2", "program": "VASP 6.6.1", "values": {"formation energy": 0.037}, "volume_above_measured_percent": 9.0, "magnetic_order": "antiferromagnetic"}, {"method": "vdW-DF3-opt2", "program": "VASP 6.6.1", "values": {"formation energy": -0.126}, "volume_above_measured_percent": -1.4, "magnetic_order": "antiferromagnetic"}, {"method": "BEEF-vdW, with its ensemble's spread", "program": "VASP 6.6.1", "relaxed_again_from": "r²SCAN", "magnetic_order_of_its_ground_state": "antiferromagnetic", "uncertainty_of_the_calculation": {"formation energy": 0.1}, "values": {"formation energy": -0.112}}], "meta-GGAs": [{"method": "r²SCAN", "program": "our DFT code", "values": {"formation energy": -0.133, "cohesive energy": 4.44}, "volume_above_measured_percent": -0.8, "magnetic_order": "antiferromagnetic", "vCPU_hours": 1.6, "longest_run": "Our DFT code, r²SCAN single point with band energies (16 atoms, 1,024 k-points, bands at 282 k-points, spin-polarised): 77 s on 16 vCPUs (AMD EPYC)"}, {"method": "r²SCAN+D3", "program": "our DFT code", "values": {"formation energy": -0.154}, "volume_above_measured_percent": -2.5, "magnetic_order": "antiferromagnetic", "vCPU_hours": 0.69, "longest_run": "Our DFT code, r²SCAN+D3 relaxation (16 atoms, 200 k-points, spin-polarised, 10 steps): 47 s on 16 vCPUs (Intel Xeon)"}, {"method": "r²SCAN+D4", "program": "our DFT code", "values": {"formation energy": -0.15}, "volume_above_measured_percent": -1.7, "magnetic_order": "antiferromagnetic", "vCPU_hours": 0.77, "longest_run": "Our DFT code, r²SCAN+D4 single point (16 atoms, 256 k-points, spin-polarised, light settings): 44 s on 16 vCPUs (Intel Xeon)"}, {"method": "r²SCAN+rVV10", "program": "our DFT code", "values": {"formation energy": -0.155, "cohesive energy": 4.71}, "volume_above_measured_percent": -1.9, "magnetic_order": "antiferromagnetic", "vCPU_hours": 0.72, "longest_run": "Our DFT code, r²SCAN+rVV10 relaxation (16 atoms, 200 k-points, spin-polarised, 9 steps): 40 s on 16 vCPUs (Intel Xeon)"}, {"method": "r²SCAN+rVV10, corrected for spin–orbit coupling", "program": "our DFT code", "structure_from": "r²SCAN+rVV10", "spin_orbit_shift_from": {"formation energy": "r²SCAN+rVV10+SOC in our DFT code", "cohesive energy": "r²SCAN+rVV10+SOC in our DFT code"}, "values": {"formation energy": -0.153}, "vCPU_hours": 1.1, "longest_run": "Our DFT code, r²SCAN+rVV10+SOC single point with density of states (8 atoms, 245 k-points, 1,960-point k-mesh for the density of states): 4.1 min on 16 vCPUs (AMD EPYC)"}, {"method": "r²SCAN, corrected for spin–orbit coupling", "program": "our DFT code", "structure_from": "r²SCAN", "spin_orbit_shift_from": {"formation energy": "r²SCAN+SOC in our DFT code", "cohesive energy": "r²SCAN+SOC in our DFT code"}, "values": {"formation energy": -0.131}, "vCPU_hours": 5.8, "longest_run": "Our DFT code, r²SCAN+SOC single point with density of states (16 atoms, 80 k-points, 640-point k-mesh for the density of states): 22 min on 16 vCPUs (AMD EPYC)"}], "hybrid functionals": [{"method": "HSE06", "program": "our DFT code", "values": {"formation energy": -0.297}, "volume_above_measured_percent": 0.5, "magnetic_order": "antiferromagnetic", "vCPU_hours": 35, "longest_run": "Our DFT code, HSE06 relaxation (16 atoms, 128 k-points, spin-polarised, 5 steps): 39 min on 32 vCPUs (AMD EPYC)", "notes_on_the_results": {"notes": ["Its formation energy is from fcc Ni (space group Fm-3m, antiferromagnetic in the lowest state that our search found in HSE06, unlike the real metal), bcc V (space group Im-3m, ferromagnetic in the lowest state that our search found in HSE06, unlike the real metal; the moments lower it by about 35 meV per atom) and grey Sn (space group Fd-3m)."]}}, {"method": "HSE06+D3", "program": "our DFT code", "values": {"formation energy": -0.376}, "volume_above_measured_percent": -4.4, "magnetic_order": "antiferromagnetic", "vCPU_hours": 8.0, "longest_run": "Our DFT code, HSE06+D3 relaxation (8 atoms, 216 k-points, spin-polarised, 4 steps): 12 min on 16 vCPUs (AMD EPYC)", "notes_on_the_results": {"notes": ["Its formation energy is from ferromagnetic fcc Ni (space group Fm-3m), bcc V (space group Im-3m, ferromagnetic in the lowest state that our search found in HSE06+D3, unlike the real metal; the moments lower it by about 35 meV per atom) and grey Sn (space group Fd-3m)."]}}, {"method": "HSEsol", "program": "our DFT code", "values": {"formation energy": -0.315}, "volume_above_measured_percent": -2.8, "magnetic_order": "antiferromagnetic", "vCPU_hours": 32, "longest_run": "Our DFT code, HSEsol relaxation (16 atoms, 128 k-points, spin-polarised, 5 steps): 35 min on 32 vCPUs (AMD EPYC)", "notes_on_the_results": {"notes": ["Its formation energy is from ferromagnetic fcc Ni (space group Fm-3m), bcc V (space group Im-3m, ferromagnetic in the lowest state that our search found in HSEsol, unlike the real metal) and grey Sn (space group Fd-3m)."]}}, {"method": "r²SCAN0", "program": "our DFT code", "values": {"formation energy": -0.271}, "volume_above_measured_percent": -0.5, "magnetic_order": "antiferromagnetic", "vCPU_hours": 65, "longest_run": "Our DFT code, r²SCAN0 relaxation (16 atoms, 128 k-points, spin-polarised, 6 steps): 57 min on 32 vCPUs (Intel Xeon)", "notes_on_the_results": {"notes": ["Its formation energy is from fcc Ni (space group Fm-3m, antiferromagnetic in the lowest state that our search found in r²SCAN0, unlike the real metal), bcc V (space group Im-3m, ferromagnetic in the lowest state that our search found in r²SCAN0, unlike the real metal) and grey Sn (space group Fd-3m)."]}}, {"method": "HSE06, corrected for spin–orbit coupling", "program": "our DFT code", "structure_from": "HSE06", "spin_orbit_shift_from": {"formation energy": "r²SCAN+SOC in our DFT code"}, "values": {"formation energy": -0.296}, "vCPU_hours": 4.8, "longest_run": "Our DFT code, r²SCAN+SOC single point with density of states (16 atoms, 80 k-points, 640-point k-mesh for the density of states): 18 min on 16 vCPUs (AMD EPYC)", "notes_on_the_results": {"notes": ["Its formation energy is from fcc Ni (space group Fm-3m, antiferromagnetic in the lowest state that our search found in HSE06, unlike the real metal), bcc V (space group Im-3m, ferromagnetic in the lowest state that our search found in HSE06, unlike the real metal; the moments lower it by about 35 meV per atom) and grey Sn (space group Fd-3m)."]}}], "the RPA": [{"method": "RPA", "program": "VASP 6.6.1", "structure_from": "r²SCAN", "magnetic_order_of_its_ground_state": "antiferromagnetic", "qualified_as": {"formation energy": "from white Sn"}, "uncertainty_of_the_calculation": {"formation energy": 0.04}, "notes": ["In our two tests on magnetic alloys the RPA was no surer than r²SCAN.", "The RPA's orbitals, r²SCAN's and not PBEsol's, were chosen here partly because they matched measured energies and volumes slightly better, in tests that may have included this crystal."], "values": {"formation energy": -0.18}}]}, "without_a_value": [{"methods": ["LAK in VASP"], "why": "It gave no result. The electrons settled in another state when the bands were calculated."}, {"methods": ["r²SCAN in VASP", "r²SCAN in ABINIT"], "why": "It gave no result. The electrons did not reach self-consistency."}, {"methods": ["PBE+U in our DFT code"], "why": "Our set-up doesn't run it: PBE+U's Hubbard U and elements' energies were fitted to oxides, and don't hold in an alloy."}, {"methods": ["SCAN in VASP"], "why": "Our set-up doesn't run it."}, {"methods": ["revTPSS in VASP"], "why": "Our set-up doesn't run it."}, {"methods": ["r²SCAN-L in VASP"], "why": "Our set-up doesn't run it."}, {"methods": ["AFQMC on cohesion, on r²SCAN in our DFT code"], "why": "Our set-up doesn't run it: This set-up of AFQMC has no energy for a free atom of Ni."}, {"methods": ["diffusion Monte Carlo on cohesion, on r²SCAN in our DFT code"], "why": "Our set-up doesn't run it: As it's set up here, diffusion Monte Carlo takes only an insulator without moments, and this crystal isn't one."}], "notes_on_the_results": {"notes_on_several_methods": [{"methods": ["BEEF-vdW, with its ensemble's spread", "r²SCAN", "r²SCAN, corrected for spin–orbit coupling", "HSE06", "HSEsol", "r²SCAN0", "HSE06, corrected for spin–orbit coupling", "RPA"], "note": "Its relaxed structure has space group I4/mmm, to within 0.1 Å."}, {"methods": ["r²SCAN+D3", "r²SCAN+D4", "r²SCAN+rVV10", "r²SCAN+rVV10, corrected for spin–orbit coupling", "HSE06+D3"], "note": "Its relaxed structure has space group I4/mmm."}]}}